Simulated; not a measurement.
{"formula": "Y6IrZn5", "space_group": "Cmmm", "property": "plasma frequency and Fermi velocity", "method": {"name": "r²SCAN", "program": "The DFT code and BoltzTraP2 26.3.1", "known_error": "In our tests on 28 metals, its plasma frequencies missed the measured ones by 13% in the median and were mostly too high, most of all in the magnets Fe and FeSn, at 1.7 and 2.6 times the measured."}, "notes": ["BoltzTraP2 interpolated the bands from 2358 irreducible k-points. The sums over the Fermi surface are at 300 K, without spin–orbit coupling. The plasma frequency is Drude's, unscreened. All electrons are taken to have one mean free path λ, which isn't calculated. Correlations that make electrons heavier are left out."], "values": {"plasma_frequency_eV": 3.16, "rms_fermi_velocity_1e5_m_per_s": 3.71, "resistivity_times_mean_free_path_1e-16_ohm_m2": 19.2, "lowest_plasma_frequency_eV": 2.83, "highest_plasma_frequency_eV": 3.59, "resistivity_times_mean_free_path_along_best_axis_1e-16_ohm_m2": 15.2, "resistivity_times_mean_free_path_along_worst_axis_1e-16_ohm_m2": 23.8}, "structure": {"cell": {"a": 4.984, "b": 14.945, "c": 7.101}, "sites": [["Y", "4k", 0, 0, 0.24], ["Y", "8n", 0, 0.3386, 0.2451], ["Ir", "2b", 0.5, 0, 0], ["Zn", "2c", 0.5, 0, 0.5], ["Zn", "4i", 0, 0.1739, 0], ["Zn", "4j", 0, 0.1683, 0.5]], "relaxed_in": "r²SCAN", "starting_structure": "a calculated one from the Alexandria database"}, "ground_state": {"method": "r²SCAN", "program": "dft", "energy_above_hull_meV_per_atom": 0, "magnetic_order": "none"}, "notes_on_the_results": {"notes": ["The plasma frequency is 3.59 eV along a, 3.00 along c and 2.83 along b, with a root mean square of 3.16. On their own k-mesh, these sums have 0.61 states per eV and atom at the Fermi level.", "The resistivity times λ is 15.2 × 10⁻¹⁶ Ω m² along a, 20.5 along c and 23.8 along b, with a harmonic mean of 19.2."]}, "run_times": {"this_property": ["r²SCAN single point with band energies, 10 runs (12 atoms, 162 k-points): from 12 s (bands at 70 k-points) to 51 s (bands at 1,179 k-points) on 16 vCPUs (AMD EPYC), summing to 4.0 min.", "BoltzTraP2, band interpolation and Boltzmann transport, 5 runs (12 atoms, 6 bands): from 3 s (70 irreducible k-points) to 39 s (2,358 irreducible k-points) on 4 vCPUs, summing to 55 s.", "Together these used 68 vCPU-minutes."]}}